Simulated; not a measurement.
{"material": "amorphous Si₀.₇Tm₀.₃O₁.₈₅ on GaN", "family": "amorphous insulators on GaN and silicon carbide", "design": {"channel": "GaN", "host": "Si", "guest": "Tm", "share": 0.3, "nitrogen": 0}, "what": "one periodic stack of amorphous Si₀.₇Tm₀.₃O₁.₈₅ and GaN(0001), with two interfaces", "formula": "Ga120Tm12H18N120O83Si28", "method": "Quenched from the melt with the learned potential PET-MAD, and partly relaxed in r²SCAN (our DFT code) with the channel's inner planes held. The barriers use this stack's line-up, HSE06 edges for the channel, and dielectric-dependent PBE0 edges for the vibrating glass. The channel is two mirrored halves, whose backs are capped with hydrogen and face each other across a gap.", "check_against_measurements": {"summary": "Barriers for holes were compared with 18 photoemission values from three groups, mostly of simple oxides on GaN. A change of insulator within one group's values was 0.63 eV off, against 1.03 eV for predicting no change, but among the metal oxides alone it was hardly better than predicting no change. Barriers for electrons failed the same check (1.6 eV off, no better than no change), and oxynitrides, the interface's own dipole and the other properties are unchecked.", "properties": {"barrier for holes": {"bar": "missed, with an error in a change of 0.63 eV, where 0.5 was allowed and predicting no change gives 1.03", "least_change_taken_as_resolved": "0.65 eV"}}, "failed": {"barrier for electrons": "an error in a change of 1.63 eV, against a bar of 0.50 and 1.60 for predicting no change"}}, "known_limit": "Against 12 measured cases on GaN and SiC, ten of this method's conduction edges were within about 0.8 eV, as often high as low. MgO's was about 3 eV too low, and that of an oxide of Al and Ti 1.5 eV too high. So a change in the barrier for electrons between insulators was no better than predicting none. Where our DFT code holds a lanthanide's 4f shell in the core, it uses pslibrary's PAW files with an added f projector. That projector was set by agreement with VASP, so a repeat in VASP isn't wholly independent.", "caveats": ["The learned potential treated Tm as Lu. DFT has Tm with its 4f shell in the core, so the edges leave out any 4f levels.", "By our own rule, a cell is partly crystallised if its cations' strongest Bragg peak is over half a perfect crystal's. Glassy ones have 0.15 to 0.4 of it, and some lie between.", "The hybrid's gaps of these glasses can miss those of real films by about 2 eV either way. Silica's is 9.9 eV against a measured 8.9 (Afanas'ev and Stesmans, 2000), and MgO's barriers on GaN are 2.3 eV for holes and 0.1 for electrons, against a measured 1.2 and 2.8 (Supardan and colleagues, 2019)."], "against_photoemission": "This very pair wasn't compared. In the check's SiO₂ on GaN, the barrier for holes is within 0.1 eV of the median of 2 series of measurements (whose values span 1.2 eV). This design may miss by another amount.", "quench_ps": 13.8, "partly_crystallised": false, "strongest_bragg_peak_of_the_cations": 0.201, "barriers_ev": {"electrons": 2.938, "holes": 2.029}, "r2scan_gap_at_one_k_point_ev": 2.409, "largest_force_left_ev_angstrom": 0.04, "structure_from_learned_potential": {"lattice_angstrom": [[9.567, 5.524, 0.0], [-9.567, 5.524, 0.0], [0.0, 0.0, 47.183]], "sites_fractional": [["Ga", 0.993, 0.5013, 0.5952], ["Ga", 0.1676, 0.8373, 0.5915], ["Ga", 0.9984, 0.9947, 0.5963], ["Ga", 0.1531, 0.3272, 0.5969], ["Ga", 0.3282, 0.6669, 0.593], ["Ga", 0.3338, 0.1727, 0.5974], ["Ga", 0.4928, 0.4969, 0.5935], ["Ga", 0.6597, 0.8284, 0.5948], ["Ga", 0.4942, 0.0032, 0.5912], ["Ga", 0.6662, 0.337, 0.5924], ["Ga", 0.8301, 0.6634, 0.5923], ["Ga", 0.8193, 0.1583, 0.5975], ["N", 0.1633, 0.6662, 0.5806], ["N", 0.329, 0.0074, 0.5798], ["N", 0.162, 0.1641, 0.583], ["N", 0.3244, 0.4951, 0.5819], ["N", 0.497, 0.8344, 0.5804], ["N", 0.4958, 0.3342, 0.5807], ["N", 0.66, 0.6621, 0.5809], ["N", 0.8307, 0.9967, 0.5835], ["N", 0.6659, 0.1691, 0.5802], ["N", 0.8326, 0.5012, 0.5788], ["N", 0.9979, 0.8343, 0.5796], ["N", 0.987, 0.3285, 0.5826], ["Ga", 0.1657, 0.6659, 0.5393], ["Ga", 0.3326, 0.0019, 0.539], ["Ga", 0.1664, 0.166, 0.5409], ["Ga", 0.3315, 0.4985, 0.5399], ["Ga", 0.4999, 0.8334, 0.5392], ["Ga", 0.4989, 0.3328, 0.5395], ["Ga", 0.6658, 0.6658, 0.5394], ["Ga", 0.8338, 0.0002, 0.5407], ["Ga", 0.6682, 0.1677, 0.5392], ["Ga", 0.8341, 0.5003, 0.5387], ["Ga", 0.9997, 0.8343, 0.539], ["Ga", 0.9977, 0.3324, 0.5408], ["N", 0.0, 0.5, 0.526], ["N", 0.1667, 0.8333, 0.526], ["N", 0.0, 0.0, 0.526], ["N", 0.1667, 0.3333, 0.526], ["N", 0.3333, 0.6667, 0.526], ["N", 0.3333, 0.1667, 0.526], ["N", 0.5, 0.5, 0.526], ["N", 0.6667, 0.8333, 0.526], ["N", 0.5, 0.0, 0.526], ["N", 0.6667, 0.3333, 0.526], ["N", 0.8333, 0.6667, 0.526], ["N", 0.8333, 0.1667, 0.526], ["Ga", 0.0, 0.5, 0.4846], ["Ga", 0.1667, 0.8333, 0.4846], ["Ga", 0.0, 0.0, 0.4846], ["Ga", 0.1667, 0.3333, 0.4846], ["Ga", 0.3333, 0.6667, 0.4846], ["Ga", 0.3333, 0.1667, 0.4846], ["Ga", 0.5, 0.5, 0.4846], ["Ga", 0.6667, 0.8333, 0.4846], ["Ga", 0.5, 0.0, 0.4846], ["Ga", 0.6667, 0.3333, 0.4846], ["Ga", 0.8333, 0.6667, 0.4846], ["Ga", 0.8333, 0.1667, 0.4846], ["N", 0.1667, 0.6667, 0.471], ["N", 0.3333, 1.0, 0.471], ["N", 0.1667, 0.1667, 0.471], ["N", 0.3333, 0.5, 0.471], ["N", 0.5, 0.8333, 0.471], ["N", 0.5, 0.3333, 0.471], ["N", 0.6667, 0.6667, 0.471], ["N", 0.8333, 1.0, 0.471], ["N", 0.6667, 0.1667, 0.471], ["N", 0.8333, 0.5, 0.471], ["N", 0.0, 0.8333, 0.471], ["N", 1.0, 0.3333, 0.471], ["Ga", 0.1667, 0.6667, 0.4295], ["Ga", 0.3333, 1.0, 0.4295], ["Ga", 0.1667, 0.1667, 0.4295], ["Ga", 0.3333, 0.5, 0.4295], ["Ga", 0.5, 0.8333, 0.4295], ["Ga", 0.5, 0.3333, 0.4295], ["Ga", 0.6667, 0.6667, 0.4295], ["Ga", 0.8333, 1.0, 0.4295], ["Ga", 0.6667, 0.1667, 0.4295], ["Ga", 0.8333, 0.5, 0.4295], ["Ga", 0.0, 0.8333, 0.4295], ["Ga", 1.0, 0.3333, 0.4295], ["N", 0.0, 0.5, 0.416], ["N", 0.1667, 0.8333, 0.416], ["N", 0.0, 0.0, 0.416], ["N", 0.1667, 0.3333, 0.416], ["N", 0.3333, 0.6667, 0.416], ["N", 0.3333, 0.1667, 0.416], ["N", 0.5, 0.5, 0.416], ["N", 0.6667, 0.8333, 0.416], ["N", 0.5, 0.0, 0.416], ["N", 0.6667, 0.3333, 0.416], ["N", 0.8333, 0.6667, 0.416], ["N", 0.8333, 0.1667, 0.416], ["Ga", 0.0, 0.5, 0.3745], ["Ga", 0.1667, 0.8333, 0.3745], ["Ga", 0.0, 0.0, 0.3745], ["Ga", 0.1667, 0.3333, 0.3745], ["Ga", 0.3333, 0.6667, 0.3745], ["Ga", 0.3333, 0.1667, 0.3745], ["Ga", 0.5, 0.5, 0.3745], ["Ga", 0.6667, 0.8333, 0.3745], ["Ga", 0.5, 0.0, 0.3745], ["Ga", 0.6667, 0.3333, 0.3745], ["Ga", 0.8333, 0.6667, 0.3745], ["Ga", 0.8333, 0.1667, 0.3745], ["N", 0.1667, 0.6667, 0.3609], ["N", 0.3333, 1.0, 0.3609], ["N", 0.1667, 0.1667, 0.3609], ["N", 0.3333, 0.5, 0.3609], ["N", 0.5, 0.8333, 0.3609], ["N", 0.5, 0.3333, 0.3609], ["N", 0.6667, 0.6667, 0.3609], ["N", 0.8333, 1.0, 0.3609], ["N", 0.6667, 0.1667, 0.3609], ["N", 0.8333, 0.5, 0.3609], ["N", 0.0, 0.8333, 0.3609], ["N", 1.0, 0.3333, 0.3609], ["H", 0.3333, 1.0, 0.3393], ["H", 0.1667, 0.1667, 0.3393], ["H", 0.3333, 0.5, 0.3393], ["H", 0.5, 0.8333, 0.3393], ["H", 0.6667, 0.6667, 0.3393], ["H", 0.6667, 0.1667, 0.3393], ["H", 0.8333, 0.5, 0.3393], ["H", 0.0, 0.8333, 0.3393], ["H", 1.0, 0.3333, 0.3393], ["Ga", 0.0113, 0.4992, 0.9983], ["Ga", 0.1738, 0.8353, 0.0001], ["Ga", 0.0083, 0.0064, 0.0011], ["Ga", 0.1655, 0.3405, 0.0035], ["Ga", 0.3378, 0.6812, 0.9995], ["Ga", 0.342, 0.1724, 0.9992], ["Ga", 0.511, 0.5013, 0.9966], ["Ga", 0.6656, 0.8286, 0.0006], ["Ga", 0.5164, 0.0051, 0.0015], ["Ga", 0.6751, 0.3401, 0.0027], ["Ga", 0.8468, 0.6795, 0.9987], ["Ga", 0.8084, 0.1483, 0.0001], ["N", 0.169, 0.6689, 0.0147], ["N", 0.342, 0.0035, 0.0119], ["N", 0.1755, 0.1768, 0.0133], ["N", 0.3409, 0.5074, 0.0094], ["N", 0.5063, 0.8351, 0.016], ["N", 0.5048, 0.3399, 0.0143], ["N", 0.6732, 0.6634, 0.0129], ["N", 0.8353, 0.9967, 0.0128], ["N", 0.6682, 0.1761, 0.0175], ["N", 0.8474, 0.5106, 0.0116], ["N", 0.0092, 0.8401, 0.0145], ["N", 0.9883, 0.3199, 0.0126], ["Ga", 0.1669, 0.6672, 0.0551], ["Ga", 0.3346, 0.0002, 0.0543], ["Ga", 0.1682, 0.1673, 0.0552], ["Ga", 0.3364, 0.5027, 0.0542], ["Ga", 0.5008, 0.8336, 0.0559], ["Ga", 0.5005, 0.3345, 0.055], ["Ga", 0.6676, 0.6656, 0.0544], ["Ga", 0.8333, 0.9995, 0.0547], ["Ga", 0.6668, 0.1676, 0.057], ["Ga", 0.8364, 0.5026, 0.0541], ["Ga", 0.0009, 0.8333, 0.0552], ["Ga", 0.9969, 0.3314, 0.0548], ["N", 0.0, 0.5, 0.0686], ["N", 0.1667, 0.8333, 0.0686], ["N", 0.0, 0.0, 0.0686], ["N", 0.1667, 0.3333, 0.0686], ["N", 0.3333, 0.6667, 0.0686], ["N", 0.3333, 0.1667, 0.0686], ["N", 0.5, 0.5, 0.0686], ["N", 0.6667, 0.8333, 0.0686], ["N", 0.5, 0.0, 0.0686], ["N", 0.6667, 0.3333, 0.0686], ["N", 0.8333, 0.6667, 0.0686], ["N", 0.8333, 0.1667, 0.0686], ["Ga", 0.0, 0.5, 0.1101], ["Ga", 0.1667, 0.8333, 0.1101], ["Ga", 0.0, 0.0, 0.1101], ["Ga", 0.1667, 0.3333, 0.1101], ["Ga", 0.3333, 0.6667, 0.1101], ["Ga", 0.3333, 0.1667, 0.1101], ["Ga", 0.5, 0.5, 0.1101], ["Ga", 0.6667, 0.8333, 0.1101], ["Ga", 0.5, 0.0, 0.1101], ["Ga", 0.6667, 0.3333, 0.1101], ["Ga", 0.8333, 0.6667, 0.1101], ["Ga", 0.8333, 0.1667, 0.1101], ["N", 0.1667, 0.6667, 0.1237], ["N", 0.3333, 1.0, 0.1237], ["N", 0.1667, 0.1667, 0.1237], ["N", 0.3333, 0.5, 0.1237], ["N", 0.5, 0.8333, 0.1237], ["N", 0.5, 0.3333, 0.1237], ["N", 0.6667, 0.6667, 0.1237], ["N", 0.8333, 1.0, 0.1237], ["N", 0.6667, 0.1667, 0.1237], ["N", 0.8333, 0.5, 0.1237], ["N", 0.0, 0.8333, 0.1237], ["N", 1.0, 0.3333, 0.1237], ["Ga", 0.1667, 0.6667, 0.1651], ["Ga", 0.3333, 1.0, 0.1651], ["Ga", 0.1667, 0.1667, 0.1651], ["Ga", 0.3333, 0.5, 0.1651], ["Ga", 0.5, 0.8333, 0.1651], ["Ga", 0.5, 0.3333, 0.1651], ["Ga", 0.6667, 0.6667, 0.1651], ["Ga", 0.8333, 1.0, 0.1651], ["Ga", 0.6667, 0.1667, 0.1651], ["Ga", 0.8333, 0.5, 0.1651], ["Ga", 0.0, 0.8333, 0.1651], ["Ga", 1.0, 0.3333, 0.1651], ["N", 0.0, 0.5, 0.1787], ["N", 0.1667, 0.8333, 0.1787], ["N", 0.0, 0.0, 0.1787], ["N", 0.1667, 0.3333, 0.1787], ["N", 0.3333, 0.6667, 0.1787], ["N", 0.3333, 0.1667, 0.1787], ["N", 0.5, 0.5, 0.1787], ["N", 0.6667, 0.8333, 0.1787], ["N", 0.5, 0.0, 0.1787], ["N", 0.6667, 0.3333, 0.1787], ["N", 0.8333, 0.6667, 0.1787], ["N", 0.8333, 0.1667, 0.1787], ["Ga", 0.0, 0.5, 0.2202], ["Ga", 0.1667, 0.8333, 0.2202], ["Ga", 0.0, 0.0, 0.2202], ["Ga", 0.1667, 0.3333, 0.2202], ["Ga", 0.3333, 0.6667, 0.2202], ["Ga", 0.3333, 0.1667, 0.2202], ["Ga", 0.5, 0.5, 0.2202], ["Ga", 0.6667, 0.8333, 0.2202], ["Ga", 0.5, 0.0, 0.2202], ["Ga", 0.6667, 0.3333, 0.2202], ["Ga", 0.8333, 0.6667, 0.2202], ["Ga", 0.8333, 0.1667, 0.2202], ["N", 0.1667, 0.6667, 0.2337], ["N", 0.3333, 1.0, 0.2337], ["N", 0.1667, 0.1667, 0.2337], ["N", 0.3333, 0.5, 0.2337], ["N", 0.5, 0.8333, 0.2337], ["N", 0.5, 0.3333, 0.2337], ["N", 0.6667, 0.6667, 0.2337], ["N", 0.8333, 1.0, 0.2337], ["N", 0.6667, 0.1667, 0.2337], ["N", 0.8333, 0.5, 0.2337], ["N", 0.0, 0.8333, 0.2337], ["N", 1.0, 0.3333, 0.2337], ["H", 0.3333, 1.0, 0.2554], ["H", 0.1667, 0.1667, 0.2554], ["H", 0.3333, 0.5, 0.2554], ["H", 0.5, 0.8333, 0.2554], ["H", 0.6667, 0.6667, 0.2554], ["H", 0.6667, 0.1667, 0.2554], ["H", 0.8333, 0.5, 0.2554], ["H", 0.0, 0.8333, 0.2554], ["H", 1.0, 0.3333, 0.2554], ["O", 0.5888, 0.1907, 0.8669], ["O", 0.5991, 0.04, 0.907], ["O", 0.9905, 0.952, 0.6379], ["Tm", 0.3776, 0.2272, 0.7704], ["Si", 0.7582, 0.5204, 0.8387], ["Tm", 0.1386, 0.2201, 0.8401], ["O", 0.2212, 0.9925, 0.755], ["O", 0.6804, 0.6833, 0.7662], ["Si", 0.572, 0.0018, 0.7375], ["O", 0.1194, 0.5652, 0.6796], ["O", 0.0407, 0.6374, 0.9062], ["O", 0.7225, 0.14, 0.8184], ["Si", 0.5972, 0.0645, 0.6516], ["Si", 0.3421, 0.4959, 0.7942], ["O", 0.9083, 0.3726, 0.7296], ["O", 0.2467, 0.6457, 0.8595], ["O", 0.0223, 0.7326, 0.6713], ["Si", 0.2947, 0.9818, 0.7246], ["O", 0.5218, 0.4131, 0.754], ["O", 0.5469, 0.4733, 0.955], ["O", 0.2552, 0.3241, 0.7942], ["O", 0.1348, 0.8184, 0.9606], ["O", 0.3532, 0.2363, 0.6347], ["O", 0.7284, 0.8659, 0.6911], ["Si", 0.9903, 0.6399, 0.7998], ["O", 0.7106, 0.3726, 0.8259], ["O", 0.8635, 0.5295, 0.8638], ["Si", 0.5334, 0.3138, 0.9495], ["Si", 0.8562, 0.2155, 0.7172], ["Si", 0.9844, 0.567, 0.6653], ["O", 0.8647, 0.6876, 0.6297], ["O", 0.7452, 0.083, 0.6356], ["O", 0.5575, 0.3903, 0.6741], ["Tm", 0.6851, 0.6769, 0.932], ["O", 0.544, 0.2635, 0.9171], ["O", 0.7998, 0.6457, 0.9033], ["Si", 0.1102, 0.953, 0.8814], ["Si", 0.7846, 0.0379, 0.8285], ["Si", 0.6817, 0.3659, 0.6617], ["O", 0.0673, 0.3749, 0.8484], ["O", 0.6687, 0.324, 0.9645], ["O", 0.0688, 0.9141, 0.9154], ["Si", 0.387, 0.692, 0.8779], ["Tm", 0.8755, 0.0267, 0.6672], ["Si", 0.4177, 0.3591, 0.6576], ["O", 0.5294, 0.8457, 0.7272], ["O", 0.7, 0.8792, 0.8201], ["O", 0.2232, 0.0792, 0.8066], ["O", 0.8716, 0.7436, 0.9587], ["O", 0.7728, 0.0577, 0.8636], ["O", 0.6424, 0.2082, 0.6682], ["O", 0.0479, 0.0124, 0.9636], ["O", 0.6824, 0.3907, 0.6285], ["Tm", 0.1181, 0.3672, 0.6734], ["Tm", 0.2893, 0.7949, 0.6684], ["O", 0.0968, 0.4968, 0.9655], ["O", 0.1085, 0.303, 0.634], ["Si", 0.6473, 0.9491, 0.8853], ["O", 0.6895, 0.1178, 0.7176], ["O", 0.7373, 0.2932, 0.7724], ["O", 0.6149, 0.0215, 0.771], ["O", 0.9064, 0.2308, 0.6843], ["Tm", 0.7967, 0.7954, 0.7974], ["Tm", 0.1791, 0.6619, 0.9375], ["O", 0.4515, 0.0462, 0.737], ["Si", 0.6386, 0.1548, 0.7905], ["Tm", 0.8274, 0.3112, 0.8553], ["Tm", 0.5421, 0.8801, 0.9424], ["Si", 0.0071, 0.8105, 0.6427], ["O", 0.0066, 0.7982, 0.8673], ["O", 0.364, 0.7049, 0.9113], ["O", 0.3446, 0.6747, 0.6325], ["O", 0.4545, 0.5073, 0.6386], ["O", 0.037, 0.5695, 0.8237], ["O", 0.2489, 0.553, 0.8086], ["Si", 0.5776, 0.7658, 0.7044], ["Tm", 0.4117, 0.1461, 0.8435], ["O", 0.4021, 0.5619, 0.7638], ["O", 0.6746, 0.856, 0.908], ["O", 0.3095, 0.3406, 0.6841], ["O", 0.2698, 0.0057, 0.8722], ["O", 0.1643, 0.851, 0.6307], ["O", 0.9448, 0.1133, 0.8171], ["Si", 0.4784, 0.6692, 0.6462], ["O", 0.378, 0.3257, 0.8493], ["O", 0.5114, 0.9342, 0.6722], ["O", 0.4319, 0.5722, 0.8715], ["O", 0.4925, 0.1483, 0.7988], ["O", 0.1044, 0.8008, 0.7948], ["O", 0.9969, 0.5233, 0.6332], ["O", 0.2167, 0.2323, 0.7388], ["O", 0.6178, 0.7665, 0.9639], ["Si", 0.5446, 0.5675, 0.7503], ["O", 0.2926, 0.1003, 0.7041], ["O", 0.9995, 0.3466, 0.7799], ["O", 0.2455, 0.8411, 0.7086], ["O", 0.4812, 0.0388, 0.6278], ["O", 0.3578, 0.7816, 0.9665], ["O", 0.6436, 0.5531, 0.8517], ["Si", 0.1522, 0.5332, 0.8357], ["O", 0.7992, 0.2994, 0.8991], ["Tm", 0.0414, 0.1861, 0.7702], ["Si", 0.0316, 0.875, 0.9484], ["Si", 0.1311, 0.9516, 0.7847], ["O", 0.6568, 0.0414, 0.9724], ["O", 0.9862, 0.9492, 0.7785], ["Si", 0.9014, 0.391, 0.7637], ["O", 0.8285, 0.4684, 0.6774], ["O", 0.5592, 0.6236, 0.7183], ["O", 0.8529, 0.644, 0.8145], ["O", 0.382, 0.1996, 0.9615], ["O", 0.0741, 0.1349, 0.6888], ["O", 0.9156, 0.1369, 0.7361], ["O", 0.0746, 0.0704, 0.8703], ["Si", 0.6335, 0.2059, 0.9002], ["Si", 0.9334, 0.6585, 0.8878], ["O", 0.6248, 0.7803, 0.6327], ["Si", 0.478, 0.4956, 0.848], ["Si", 0.218, 0.1947, 0.7055], ["O", 0.5106, 0.8445, 0.8666], ["O", 0.4743, 0.5451, 0.8158], ["O", 0.4525, 0.6827, 0.6794], ["O", 0.9449, 0.5535, 0.771]]}, "structure_after_r2scan": {"lattice_angstrom": [[9.567, 5.524, 0.0], [-9.567, 5.524, 0.0], [0.0, 0.0, 47.183]], "sites_fractional": [["Ga", 0.9925, 0.4997, 0.5955], ["Ga", 0.1669, 0.8352, 0.5916], ["Ga", 0.9988, 0.993, 0.5962], ["Ga", 0.1521, 0.325, 0.5969], ["Ga", 0.3289, 0.6648, 0.5938], ["Ga", 0.3341, 0.172, 0.5971], ["Ga", 0.493, 0.4963, 0.5936], ["Ga", 0.6604, 0.8277, 0.5947], ["Ga", 0.4931, 0.0005, 0.5918], ["Ga", 0.667, 0.3348, 0.5919], ["Ga", 0.829, 0.6621, 0.5919], ["Ga", 0.8183, 0.1568, 0.5977], ["N", 0.1646, 0.6651, 0.5809], ["N", 0.329, 0.006, 0.5801], ["N", 0.1624, 0.1628, 0.5828], ["N", 0.324, 0.4935, 0.582], ["N", 0.4964, 0.8322, 0.5806], ["N", 0.4974, 0.3341, 0.5808], ["N", 0.6596, 0.6613, 0.5805], ["N", 0.8314, 0.996, 0.5834], ["N", 0.6636, 0.165, 0.5802], ["N", 0.8329, 0.5003, 0.5787], ["N", 0.9978, 0.8328, 0.5795], ["N", 0.9864, 0.3272, 0.5827], ["Ga", 0.1661, 0.6658, 0.5395], ["Ga", 0.3328, 0.0019, 0.5392], ["Ga", 0.1663, 0.166, 0.5408], ["Ga", 0.3313, 0.4985, 0.54], ["Ga", 0.4996, 0.8331, 0.5394], ["Ga", 0.4992, 0.3331, 0.5395], ["Ga", 0.6657, 0.6657, 0.5393], ["Ga", 0.8339, 0.0003, 0.5407], ["Ga", 0.6677, 0.1668, 0.5393], ["Ga", 0.8343, 0.5003, 0.5387], ["Ga", 0.9998, 0.8341, 0.539], ["Ga", 0.9975, 0.3323, 0.5409], ["N", 0.0, 0.5, 0.526], ["N", 0.1667, 0.8333, 0.526], ["N", 0.0, 0.0, 0.526], ["N", 0.1667, 0.3333, 0.526], ["N", 0.3333, 0.6667, 0.526], ["N", 0.3333, 0.1667, 0.526], ["N", 0.5, 0.5, 0.526], ["N", 0.6667, 0.8333, 0.526], ["N", 0.5, 0.0, 0.526], ["N", 0.6667, 0.3333, 0.526], ["N", 0.8333, 0.6667, 0.526], ["N", 0.8333, 0.1667, 0.526], ["Ga", 0.0, 0.5, 0.4846], ["Ga", 0.1667, 0.8333, 0.4846], ["Ga", 0.0, 0.0, 0.4846], ["Ga", 0.1667, 0.3333, 0.4846], ["Ga", 0.3333, 0.6667, 0.4846], ["Ga", 0.3333, 0.1667, 0.4846], ["Ga", 0.5, 0.5, 0.4846], ["Ga", 0.6667, 0.8333, 0.4846], ["Ga", 0.5, 0.0, 0.4846], ["Ga", 0.6667, 0.3333, 0.4846], ["Ga", 0.8333, 0.6667, 0.4846], ["Ga", 0.8333, 0.1667, 0.4846], ["N", 0.1667, 0.6667, 0.471], ["N", 0.3333, 1.0, 0.471], ["N", 0.1667, 0.1667, 0.471], ["N", 0.3333, 0.5, 0.471], ["N", 0.5, 0.8333, 0.471], ["N", 0.5, 0.3333, 0.471], ["N", 0.6667, 0.6667, 0.471], ["N", 0.8333, 1.0, 0.471], ["N", 0.6667, 0.1667, 0.471], ["N", 0.8333, 0.5, 0.471], ["N", 0.0, 0.8333, 0.471], ["N", 1.0, 0.3333, 0.471], ["Ga", 0.1667, 0.6667, 0.4295], ["Ga", 0.3333, 1.0, 0.4295], ["Ga", 0.1667, 0.1667, 0.4295], ["Ga", 0.3333, 0.5, 0.4295], ["Ga", 0.5, 0.8333, 0.4295], ["Ga", 0.5, 0.3333, 0.4295], ["Ga", 0.6667, 0.6667, 0.4295], ["Ga", 0.8333, 1.0, 0.4295], ["Ga", 0.6667, 0.1667, 0.4295], ["Ga", 0.8333, 0.5, 0.4295], ["Ga", 0.0, 0.8333, 0.4295], ["Ga", 1.0, 0.3333, 0.4295], ["N", 0.0, 0.5, 0.416], ["N", 0.1667, 0.8333, 0.416], ["N", 0.0, 0.0, 0.416], ["N", 0.1667, 0.3333, 0.416], ["N", 0.3333, 0.6667, 0.416], ["N", 0.3333, 0.1667, 0.416], ["N", 0.5, 0.5, 0.416], ["N", 0.6667, 0.8333, 0.416], ["N", 0.5, 0.0, 0.416], ["N", 0.6667, 0.3333, 0.416], ["N", 0.8333, 0.6667, 0.416], ["N", 0.8333, 0.1667, 0.416], ["Ga", 0.0, 0.5, 0.3745], ["Ga", 0.1667, 0.8333, 0.3745], ["Ga", 0.0, 0.0, 0.3745], ["Ga", 0.1667, 0.3333, 0.3745], ["Ga", 0.3333, 0.6667, 0.3745], ["Ga", 0.3333, 0.1667, 0.3745], ["Ga", 0.5, 0.5, 0.3745], ["Ga", 0.6667, 0.8333, 0.3745], ["Ga", 0.5, 0.0, 0.3745], ["Ga", 0.6667, 0.3333, 0.3745], ["Ga", 0.8333, 0.6667, 0.3745], ["Ga", 0.8333, 0.1667, 0.3745], ["N", 0.1667, 0.6667, 0.3609], ["N", 0.3333, 1.0, 0.3609], ["N", 0.1667, 0.1667, 0.3609], ["N", 0.3333, 0.5, 0.3609], ["N", 0.5, 0.8333, 0.3609], ["N", 0.5, 0.3333, 0.3609], ["N", 0.6667, 0.6667, 0.3609], ["N", 0.8333, 1.0, 0.3609], ["N", 0.6667, 0.1667, 0.3609], ["N", 0.8333, 0.5, 0.3609], ["N", 0.0, 0.8333, 0.3609], ["N", 1.0, 0.3333, 0.3609], ["H", 0.3333, 1.0, 0.3393], ["H", 0.1667, 0.1667, 0.3393], ["H", 0.3333, 0.5, 0.3393], ["H", 0.5, 0.8333, 0.3393], ["H", 0.6667, 0.6667, 0.3393], ["H", 0.6667, 0.1667, 0.3393], ["H", 0.8333, 0.5, 0.3393], ["H", 0.0, 0.8333, 0.3393], ["H", 1.0, 0.3333, 0.3393], ["Ga", 0.0103, 0.4976, 0.9986], ["Ga", 0.1722, 0.8332, 0.9999], ["Ga", 0.0071, 0.0047, 0.0009], ["Ga", 0.1643, 0.3396, 0.0028], ["Ga", 0.3373, 0.6805, 0.9996], ["Ga", 0.3414, 0.1704, 0.9992], ["Ga", 0.5098, 0.4996, 0.9965], ["Ga", 0.6641, 0.8261, 0.0004], ["Ga", 0.5155, 0.0037, 0.0015], ["Ga", 0.6742, 0.3386, 0.0027], ["Ga", 0.8453, 0.6779, 0.9985], ["Ga", 0.8081, 0.1474, 0.9999], ["N", 0.1682, 0.6678, 0.0148], ["N", 0.3406, 0.0014, 0.012], ["N", 0.1748, 0.1756, 0.0128], ["N", 0.3399, 0.5062, 0.0096], ["N", 0.5059, 0.834, 0.016], ["N", 0.5039, 0.3383, 0.0143], ["N", 0.6724, 0.6616, 0.013], ["N", 0.8343, 0.9952, 0.0127], ["N", 0.6678, 0.1747, 0.0175], ["N", 0.8464, 0.5095, 0.0116], ["N", 0.008, 0.8386, 0.0145], ["N", 0.9881, 0.319, 0.0129], ["Ga", 0.1667, 0.6673, 0.0551], ["Ga", 0.3344, 0.9998, 0.0542], ["Ga", 0.1681, 0.1674, 0.0549], ["Ga", 0.3362, 0.5025, 0.0541], ["Ga", 0.5007, 0.8335, 0.0559], ["Ga", 0.5004, 0.3343, 0.0549], ["Ga", 0.6675, 0.6653, 0.0544], ["Ga", 0.8331, 0.9993, 0.0546], ["Ga", 0.6667, 0.1675, 0.0569], ["Ga", 0.8362, 0.5026, 0.054], ["Ga", 0.0007, 0.8331, 0.0551], ["Ga", 0.9967, 0.3311, 0.0548], ["N", 0.0, 0.5, 0.0686], ["N", 0.1667, 0.8333, 0.0686], ["N", 0.0, 0.0, 0.0686], ["N", 0.1667, 0.3333, 0.0686], ["N", 0.3333, 0.6667, 0.0686], ["N", 0.3333, 0.1667, 0.0686], ["N", 0.5, 0.5, 0.0686], ["N", 0.6667, 0.8333, 0.0686], ["N", 0.5, 0.0, 0.0686], ["N", 0.6667, 0.3333, 0.0686], ["N", 0.8333, 0.6667, 0.0686], ["N", 0.8333, 0.1667, 0.0686], ["Ga", 0.0, 0.5, 0.1101], ["Ga", 0.1667, 0.8333, 0.1101], ["Ga", 0.0, 0.0, 0.1101], ["Ga", 0.1667, 0.3333, 0.1101], ["Ga", 0.3333, 0.6667, 0.1101], ["Ga", 0.3333, 0.1667, 0.1101], ["Ga", 0.5, 0.5, 0.1101], ["Ga", 0.6667, 0.8333, 0.1101], ["Ga", 0.5, 0.0, 0.1101], ["Ga", 0.6667, 0.3333, 0.1101], ["Ga", 0.8333, 0.6667, 0.1101], ["Ga", 0.8333, 0.1667, 0.1101], ["N", 0.1667, 0.6667, 0.1237], ["N", 0.3333, 1.0, 0.1237], ["N", 0.1667, 0.1667, 0.1237], ["N", 0.3333, 0.5, 0.1237], ["N", 0.5, 0.8333, 0.1237], ["N", 0.5, 0.3333, 0.1237], ["N", 0.6667, 0.6667, 0.1237], ["N", 0.8333, 1.0, 0.1237], ["N", 0.6667, 0.1667, 0.1237], ["N", 0.8333, 0.5, 0.1237], ["N", 0.0, 0.8333, 0.1237], ["N", 1.0, 0.3333, 0.1237], ["Ga", 0.1667, 0.6667, 0.1651], ["Ga", 0.3333, 1.0, 0.1651], ["Ga", 0.1667, 0.1667, 0.1651], ["Ga", 0.3333, 0.5, 0.1651], ["Ga", 0.5, 0.8333, 0.1651], ["Ga", 0.5, 0.3333, 0.1651], ["Ga", 0.6667, 0.6667, 0.1651], ["Ga", 0.8333, 1.0, 0.1651], ["Ga", 0.6667, 0.1667, 0.1651], ["Ga", 0.8333, 0.5, 0.1651], ["Ga", 0.0, 0.8333, 0.1651], ["Ga", 1.0, 0.3333, 0.1651], ["N", 0.0, 0.5, 0.1787], ["N", 0.1667, 0.8333, 0.1787], ["N", 0.0, 0.0, 0.1787], ["N", 0.1667, 0.3333, 0.1787], ["N", 0.3333, 0.6667, 0.1787], ["N", 0.3333, 0.1667, 0.1787], ["N", 0.5, 0.5, 0.1787], ["N", 0.6667, 0.8333, 0.1787], ["N", 0.5, 0.0, 0.1787], ["N", 0.6667, 0.3333, 0.1787], ["N", 0.8333, 0.6667, 0.1787], ["N", 0.8333, 0.1667, 0.1787], ["Ga", 0.0, 0.5, 0.2202], ["Ga", 0.1667, 0.8333, 0.2202], ["Ga", 0.0, 0.0, 0.2202], ["Ga", 0.1667, 0.3333, 0.2202], ["Ga", 0.3333, 0.6667, 0.2202], ["Ga", 0.3333, 0.1667, 0.2202], ["Ga", 0.5, 0.5, 0.2202], ["Ga", 0.6667, 0.8333, 0.2202], ["Ga", 0.5, 0.0, 0.2202], ["Ga", 0.6667, 0.3333, 0.2202], ["Ga", 0.8333, 0.6667, 0.2202], ["Ga", 0.8333, 0.1667, 0.2202], ["N", 0.1667, 0.6667, 0.2337], ["N", 0.3333, 1.0, 0.2337], ["N", 0.1667, 0.1667, 0.2337], ["N", 0.3333, 0.5, 0.2337], ["N", 0.5, 0.8333, 0.2337], ["N", 0.5, 0.3333, 0.2337], ["N", 0.6667, 0.6667, 0.2337], ["N", 0.8333, 1.0, 0.2337], ["N", 0.6667, 0.1667, 0.2337], ["N", 0.8333, 0.5, 0.2337], ["N", 0.0, 0.8333, 0.2337], ["N", 1.0, 0.3333, 0.2337], ["H", 0.3333, 1.0, 0.2554], ["H", 0.1667, 0.1667, 0.2554], ["H", 0.3333, 0.5, 0.2554], ["H", 0.5, 0.8333, 0.2554], ["H", 0.6667, 0.6667, 0.2554], ["H", 0.6667, 0.1667, 0.2554], ["H", 0.8333, 0.5, 0.2554], ["H", 0.0, 0.8333, 0.2554], ["H", 1.0, 0.3333, 0.2554], ["O", 0.5889, 0.1866, 0.8663], ["O", 0.5961, 0.0325, 0.9061], ["O", 0.9896, 0.946, 0.6375], ["Tm", 0.3843, 0.228, 0.7701], ["Si", 0.7625, 0.5106, 0.8372], ["Tm", 0.1376, 0.2048, 0.8381], ["O", 0.2345, 0.9915, 0.7547], ["O", 0.6899, 0.6768, 0.7716], ["Si", 0.5816, 0.9967, 0.7369], ["O", 0.1263, 0.5682, 0.6797], ["O", 0.0411, 0.6339, 0.9055], ["O", 0.7244, 0.1328, 0.818], ["Si", 0.5952, 0.0524, 0.6524], ["Si", 0.341, 0.4917, 0.7938], ["O", 0.9197, 0.3691, 0.7303], ["O", 0.2587, 0.622, 0.8586], ["O", 0.0144, 0.7248, 0.6714], ["Si", 0.304, 0.9806, 0.7237], ["O", 0.5354, 0.4129, 0.7553], ["O", 0.5421, 0.4648, 0.9551], ["O", 0.2584, 0.3192, 0.7932], ["O", 0.1288, 0.8119, 0.9607], ["O", 0.3604, 0.2333, 0.6345], ["O", 0.7416, 0.8667, 0.6906], ["Si", 0.9986, 0.6355, 0.8006], ["O", 0.7252, 0.3663, 0.8241], ["O", 0.8592, 0.5184, 0.8641], ["Si", 0.5325, 0.3074, 0.9493], ["Si", 0.8662, 0.2145, 0.7166], ["Si", 0.9878, 0.563, 0.6658], ["O", 0.8588, 0.6799, 0.6294], ["O", 0.7442, 0.0799, 0.6359], ["O", 0.5695, 0.3912, 0.6724], ["Tm", 0.6773, 0.6683, 0.9312], ["O", 0.5446, 0.2572, 0.9171], ["O", 0.7944, 0.6325, 0.9037], ["Si", 0.1048, 0.9427, 0.8812], ["Si", 0.7769, 0.0238, 0.8282], ["Si", 0.6871, 0.3529, 0.662], ["O", 0.0693, 0.3617, 0.8456], ["O", 0.6686, 0.3208, 0.9647], ["O", 0.0636, 0.9076, 0.9153], ["Si", 0.394, 0.6768, 0.8788], ["Tm", 0.8855, 0.0306, 0.6667], ["Si", 0.4274, 0.3584, 0.6568], ["O", 0.5422, 0.8411, 0.7272], ["O", 0.6865, 0.8646, 0.8207], ["O", 0.225, 0.0726, 0.8066], ["O", 0.866, 0.7375, 0.9586], ["O", 0.7715, 0.0494, 0.8633], ["O", 0.6322, 0.1924, 0.6698], ["O", 0.0416, 0.0059, 0.9633], ["O", 0.6993, 0.3692, 0.6286], ["Tm", 0.1298, 0.3718, 0.6732], ["Tm", 0.2904, 0.798, 0.6663], ["O", 0.0959, 0.4925, 0.9659], ["O", 0.1074, 0.2949, 0.634], ["Si", 0.6477, 0.9418, 0.8852], ["O", 0.7, 0.1151, 0.7175], ["O", 0.7387, 0.2877, 0.7714], ["O", 0.6207, 0.0171, 0.7706], ["O", 0.917, 0.2351, 0.6837], ["Tm", 0.8144, 0.805, 0.8006], ["Tm", 0.1787, 0.6567, 0.9372], ["O", 0.46, 0.0384, 0.7353], ["Si", 0.6423, 0.1501, 0.7899], ["Tm", 0.8315, 0.3028, 0.8549], ["Tm", 0.541, 0.8774, 0.9424], ["Si", 0.0011, 0.8017, 0.6427], ["O", 0.9967, 0.7888, 0.8673], ["O", 0.3651, 0.6936, 0.9117], ["O", 0.3496, 0.6691, 0.6338], ["O", 0.4621, 0.5047, 0.6375], ["O", 0.0454, 0.5722, 0.8261], ["O", 0.2373, 0.545, 0.8043], ["Si", 0.5942, 0.7626, 0.7048], ["Tm", 0.4071, 0.1302, 0.843], ["O", 0.4153, 0.5607, 0.7645], ["O", 0.6779, 0.8535, 0.9086], ["O", 0.3219, 0.3419, 0.6836], ["O", 0.2638, 0.9916, 0.8722], ["O", 0.1596, 0.8441, 0.6308], ["O", 0.9357, 0.0825, 0.8164], ["Si", 0.487, 0.6669, 0.6467], ["O", 0.3772, 0.313, 0.8495], ["O", 0.5139, 0.92, 0.6728], ["O", 0.4488, 0.562, 0.8756], ["O", 0.496, 0.1426, 0.7985], ["O", 0.1116, 0.7965, 0.7946], ["O", 0.0063, 0.5276, 0.6333], ["O", 0.2267, 0.2326, 0.738], ["O", 0.6114, 0.7584, 0.9641], ["Si", 0.5618, 0.5693, 0.7527], ["O", 0.3059, 0.1035, 0.7039], ["O", 0.991, 0.3235, 0.7811], ["O", 0.2461, 0.8413, 0.7068], ["O", 0.4722, 0.0162, 0.6293], ["O", 0.355, 0.7805, 0.9666], ["O", 0.6427, 0.5389, 0.8486], ["Si", 0.1559, 0.5223, 0.834], ["O", 0.7987, 0.2891, 0.8989], ["Tm", 0.0452, 0.1742, 0.7688], ["Si", 0.0258, 0.8684, 0.9482], ["Si", 0.1397, 0.9467, 0.7837], ["O", 0.6561, 0.0381, 0.9725], ["O", 0.9972, 0.9457, 0.7762], ["Si", 0.9051, 0.3813, 0.7644], ["O", 0.8342, 0.4545, 0.6777], ["O", 0.5892, 0.6312, 0.7209], ["O", 0.8616, 0.6395, 0.8147], ["O", 0.3825, 0.1905, 0.9615], ["O", 0.0864, 0.1369, 0.6877], ["O", 0.9266, 0.1319, 0.7339], ["O", 0.0714, 0.0604, 0.8696], ["Si", 0.633, 0.1997, 0.8995], ["Si", 0.928, 0.6481, 0.8876], ["O", 0.6295, 0.7798, 0.6324], ["Si", 0.4769, 0.4834, 0.8491], ["Si", 0.2292, 0.1958, 0.7047], ["O", 0.5119, 0.8312, 0.8671], ["O", 0.4541, 0.5394, 0.8193], ["O", 0.4707, 0.6695, 0.6804], ["O", 0.957, 0.5445, 0.7724]]}, "definitions": "The barrier for holes is the channel's valence edge less the insulator's, and that for electrons is the insulator's conduction edge less the channel's. By our own rule, the glass's valence edge passes over one filled level for every 20 anions, which in oxides usually puts it 0.2 to 0.7 eV under the highest, and with nitrogen can put it further. Its conduction edge passes over up to as many empty levels that are spread over fewer than ten atoms.", "run_times": ["r²SCAN and HSE06 on the channel's crystal in our DFT code (4 atoms): 11 s on 16 vCPUs (Intel Xeon).", "melt, quench and vibrations of the glass with PET-MAD, 6 runs (114 atoms): 1,681 to 2,098 s each on 4 vCPUs (AMD EPYC, Intel Xeon).", "r²SCAN relaxation of the glass in our DFT code, 6 runs (114 atoms): 259 to 914 s each on 16 vCPUs (AMD EPYC, Intel Xeon).", "levels of the glass in our DFT code, once with HSE06 and twice with dielectric-dependent PBE0, 6 runs (114 atoms): 216 to 539 s each on 16 vCPUs (AMD EPYC, Intel Xeon).", "melt and quench of the insulator on the channel with PET-MAD, 10 runs (291 atoms): 1,097 to 1,828 s each on 16 vCPUs (AMD EPYC, Intel Xeon).", "r²SCAN relaxation of the stack in our DFT code, 10 runs (381 atoms): 463 to 1,417 s each on 16 vCPUs (AMD EPYC, Intel Xeon)."]}